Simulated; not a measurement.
{"formula": "TiAu4In", "space_group": "Pmmm", "property": "magnetic ground state among collinear orders", "method": {"name": "r²SCAN", "program": "dft", "known_error": "On metals with no moment on V to Ni or in an f shell in our tests, it told rightly whether a magnet has a net moment or is an antiferromagnet in 4 of 7, gave moments to 7 of 18 that have no magnetic order, and made weak magnets' moments several times too large. Its competing phases and elements may have used any of our builds. Put on one zero, their energies agreed within 0.13 meV per atom in nine of ten, but about one magnetic run in fifty ended in another state."}, "notes": ["The moments are spins alone, and a site's is that within a sphere whose radius is about 0.4 of its atom's shortest bond.", "The values with spin–orbit coupling rest on a further run, with no atom moved and the spins started along c. All the others leave it out.", "The polarisation is averaged over about 0.1 eV.", "r²SCAN can give a metal moments that are too large, or that the real one lacks, and can choose the wrong order."], "caution": "Some of these results are doubtful; see the notes after them.", "values": {"magnetic_order": "ferromagnetic", "kind_of_order_is_decided_in_this_method": false, "net_moment_μB_per_formula_unit": 0.82, "magnetisation_T": 0.088, "site_moments_μB": {"Ti": 0.65}, "spin_polarisation_at_fermi_level_percent": 29, "with_spin_orbit": {"sizes_of_spin_moments_μB": {"Ti": 0.61}, "net_spin_moment_μB_per_formula_unit": 0.76}, "without_it_on_the_same_k_points": {"sizes_of_spin_moments_μB": {"Ti": 0.66}, "net_spin_moment_μB_per_formula_unit": 0.81}, "list_of_orders": [{"order": "spins opposed in none of the Ti–Ti pairs at 3.31 Å, none at 3.68 Å and all at 8.82 Å", "energy_meV_per_magnetic_atom": -2.7}, {"order": "parallel spins", "energy_meV_per_magnetic_atom": 0}, {"order": "spins opposed in none of the Ti–Ti pairs at 3.31 Å, none at 3.68 Å and half at 8.82 Å", "energy_meV_per_magnetic_atom": 0.4}, {"order": "spins opposed in none of the Ti–Ti pairs at 3.31 Å, all at 3.68 Å and none at 8.82 Å", "energy_meV_per_magnetic_atom": 4.0}, {"order": "spins opposed in all of the Ti–Ti pairs at 3.31 Å, all at 3.68 Å and none at 8.82 Å (0.5 μB on Ti)", "energy_meV_per_magnetic_atom": 76}]}, "structure": {"cell": {"a": 3.312, "b": 3.677, "c": 8.824}, "sites": [["Ti", "1a", 0, 0, 0], ["Au", "2q", 0, 0, 0.3262], ["Au", "2t", 0.5, 0.5, 0.1566], ["In", "1h", 0.5, 0.5, 0.5]], "relaxed_in": "r²SCAN", "starting_structure": "a calculated one from the Alexandria database"}, "ground_state": {"method": "r²SCAN", "program": "dft", "energy_above_hull_meV_per_atom": 60}, "notes_on_the_results": {"notes": ["By their coarse meshes of k-points, the list's energies can be several meV off.", "The magnetic order is undecided, since the lowest states are too close to rank with confidence. One of them has opposed spins and no net moment, and the values are for another.", "No state is clearly lower than this one, of those found from 13 collinear starts. The list's distances and energies, per Ti, are from rougher runs with fewer k-points, on the structure relaxed from parallel spins. With the full k-points, and relaxed only where that promised a gain, the best other state lies 0.1 meV per Ti lower. That is so slight that parallel spins are shown by convention. The list leaves out further states, from +4.2 up."]}}